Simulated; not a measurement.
{"formula": "BaPd2Au", "space_group": "R-3m", "property": "Mössbauer parameters", "of": {"nucleus": "197Au"}, "method": {"name": "r²SCAN", "program": "dft", "known_error": "Those of linear gold(I) were 11 to 38% too small, and those of square-planar gold(III) up to 1.9 mm/s off, most of all where the measured one is near zero."}, "notes": ["Spin–orbit coupling is left out, which can move the gradients at and beside Au. In our tests it moved some heavy elements' by next to nothing, and Bi's in Bi₂Se₃ by over half.", "The line was fitted to shifts from −1.47 to +2.45 mm/s, so one outside that range may be further off."], "values": {"sites": {"Au": {"isomer_shift_mm_per_s": null, "quadrupole_splitting_mm_per_s": 3.59, "Vzz_1e21_V_per_m2": 33.8, "asymmetry": 0, "Vzz_axis": "along c"}}}, "structure": {"cell": {"a": 4.668, "c": 15.715}, "sites": [["Ba", "3a", 0, 0, 0], ["Pd", "6c", 0, 0, 0.189], ["Au", "3b", 0, 0, 0.5]], "relaxed_in": "r²SCAN", "starting_structure": "a calculated one from the Alexandria database"}, "ground_state": {"method": "r²SCAN", "program": "dft", "energy_above_hull_meV_per_atom": 59, "magnetic_order": "none"}, "notes_on_the_results": {"notes": ["The parameters are for atoms at rest. Velocities are for the γ ray of 77.3 keV. The splitting has the sign of eQVzz, for the ground level's tabulated quadrupole moment Q of +547 mb (Stone, IAEA, INDC(NDS)-0833, 2021).", "At Au the isomer shift comes out as +3.74 mm/s.", "By Löwdin's projections in the DFT code, Au's d orbitals hold 9.69 electrons, and dxy + dx²−y² − (dxz + dyz)/2 − dz² is −0.06, with z along the axis of Vzz. These counts move charge from anions to cations, so they compare only between sites with like neighbours, and to about 0.03 electron. A positive imbalance makes Vzz more positive, but uneven p orbitals, which aren't counted, often outweigh it.", "The isomer shift is against a source in Pt, from the density at the nucleus by a straight line that is fitted to the measured shifts of 12 sites. It misses those by nearly a fifth of their range, so the shift isn't given as a value.", "The remaining notes are on the crystal's structure and ground state.", "The crystal lies 59 meV per atom above another structure of this formula, one built by analogy with a form of SrPd₂Au, in space group R-3m too but with its atoms arranged differently."]}, "run_times": {"this_property": ["r²SCAN single point with electric field gradients (4 atoms, 12,348 k-points): 2.7 min on 4 vCPUs (Intel Xeon).", "r²SCAN single point with electric field gradients on a coarser k-mesh as a check (4 atoms, 5,324 k-points): 1.9 min on 4 vCPUs (Intel Xeon).", "r²SCAN single point (4 atoms, 2,560 k-points): 57 s on 4 vCPUs (Intel Xeon).", "Together these used 22 vCPU-minutes."]}}